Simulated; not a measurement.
{"formula": "Sc2MnRh9", "space_group": "P4/mmm", "property": "orbital make-up of the electronic states", "method": {"name": "r²SCAN, with Löwdin's projections of the states", "program": "our DFT code", "known_error": "In our tests on 61 crystals, our DFT code and VASP agreed within 0.05 eV on a centre and 1 point on a share nine times in ten, but another choice of orbitals often changes a share by 10 to 60% of itself, and typically moves a centre by 0.1 eV, or by 0.3 for an early metal's d and 0.7 for a metal's p."}, "notes": ["Our DFT code projects the states on free atoms' orbitals, made orthogonal by Löwdin's method, and our own script averages over energy, so counts and shares are approximate.", "A shell's centre is the mean energy of the middle 80% of its filled states, over all its element's atoms, and its marks are the means around their 10% and 90% points. Its count includes its share of the bonds, so a formally empty shell has one too.", "Energies are from the Fermi level, and states are counted down to −12 eV, or −17 for Sc 3d. A shell may have gaps between its marks, so its centre is a mean and needn't be a level. Weight in a distant band can pull a mark far out, and the centre too.", "Densities of states are of both spins, and are converged to about 5%, except beside narrow peaks and in dips. Those at the Fermi level are averaged over about 0.1 eV, so beside a steep edge they take in its tail.", "The rest of the states lies in shells that aren't named, such as most elements' outer s, or in no orbital, as between the atoms. Most metals' empty p shells aren't projected on, so their neighbours' counts and shares take in part of that weight.", "The d shell of Sc is wide enough to take in part of the neighbours' states, so its weight in the filled states and at the Fermi level can be too high.", "The remaining notes are on the crystal's structure and ground state.", "r²SCAN can give a metal moments that are too large, or that the real one lacks, and can choose the wrong order."], "values": {"filled_shells": {"Sc 3d": {"electrons_per_atom": 1.8, "centre_eV": -2.51, "lower_mark_eV": -4.6, "upper_mark_eV": -0.6}, "Mn 3d": {"electrons_per_atom": 5.5, "centre_eV": -2.85, "lower_mark_eV": -4.8, "upper_mark_eV": -0.8}, "Rh 4d": {"electrons_per_atom": 8.3, "centre_eV": -2.58, "lower_mark_eV": -4.6, "upper_mark_eV": -0.6}}, "states_at_the_fermi_level_per_eV_per_atom": 0.78, "mean_states_per_eV_per_atom_in_ranges_from_the_fermi_level": {"−1.5 to 0 eV": 1.42, "−0.3 to 0 eV": 0.98, "0 to 0.3 eV": 0.75, "0 to 1.5 eV": 0.68}, "shares_at_the_fermi_level_percent": {"Rh 4d": 77, "Sc 3d": 6, "Mn 3d": 4, "the rest": 13}, "states_at_the_fermi_level_per_eV_per_atom_of_its_element": {"Sc 3d": 0.29, "Mn 3d": 0.36, "Rh 4d": 0.8}}, "structure": {"cell": {"a": 3.862, "c": 11.623}, "sites": [["Sc", "2g", 0, 0, 0.3322], ["Mn", "1a", 0, 0, 0], ["Rh", "1c", 0.5, 0.5, 0], ["Rh", "2e", 0, 0.5, 0.5], ["Rh", "2h", 0.5, 0.5, 0.3304], ["Rh", "4i", 0, 0.5, 0.1592]], "relaxed_in": "r²SCAN", "starting_structure": "a calculated one from the Alexandria database"}, "ground_state": {"method": "r²SCAN", "program": "our DFT code", "energy_above_hull_meV_per_atom": 13, "magnetic_order": "antiferromagnetic"}, "notes_on_the_results": {"notes": ["Within 1.5 eV of the Fermi level the density of states, per eV and atom and averaged over about 0.1 eV, is highest (1.92) at −0.95 eV. Within 1.5 eV of the Fermi level it is lowest (0.13) at the upper end of that range."]}, "run_times": {"this_property": ["Our DFT code, r²SCAN single point with density of states (24 atoms, 225 k-points, 1,377-point k-mesh for the density of states, spin-polarised): 4.7 min on 16 vCPUs (AMD EPYC)."]}}